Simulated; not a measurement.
{"series": "the Si 2p line of Si that is bonded to three C and one N at an interface, from that of the 4H-SiC there, by the stack", "what_changes": "the stack, and the atom's own place and strain", "about": "These values are gathered from the members' own records, and the series may have further members that aren't given here. A pair of members is compared in the methods that have both. The methods disagree on it if two put it in opposite orders, each by more than any stated margin, and it's otherwise too close to tell if one is within that margin. Signs are counted likewise. A percentage is null where the mean size is within the margin. Agreement between methods doesn't show that they're right.", "quantities": [{"quantity": "its shift, in eV", "methods_and_checks": ["XPS binding energies by ΔSCF in VASP 6.6.1, with plane waves to 420 eV and PAW potentials, in the screened hybrid HSE06, the meta-GGA r²SCAN and the GGA PBEsol, each self-consistent. A binding energy is the total energy with one core electron taken from one atom, less the ground state's, with the atoms held. The valence electrons relax about the hole. The hole is spherical and has no spin, and the other core electrons are frozen, so there are no multiplets, spin–orbit splittings, satellites or widths. The structures were relaxed beforehand in our DFT code's HSE06. The runs have the one k-point (¼, ¼, ¼). The electron leaves the cell, and the hole's periodic images are removed by this study's own solution of Komsa and Pasquarello's model, with the layers' calculated optical permittivities. That leaves a lone hole at its nearest interface, with the thick layer on each side going on for ever, and with any layer of under 8.5 Å between them as it is. No layer has free carriers. Each binding energy is calculated as a difference from the same line in a gas, and put on an absolute scale by the measured Si 2p at 107.3 eV in SiH₄ (as given in Ozaki, arXiv:1607.05544, 2016). A shift uses no measured value. The valence edge of 4H-SiC is its bulk's, at the layer's middle in the clean stack, in each functional's own bands, and a crystal's includes spin–orbit coupling. Its distance from this cell's last filled level is our DFT code's, with r²SCAN's for PBEsol. A measurement from the Fermi level is higher by that level's height over the edge. Against measurements, this study's HSE06 values (r²SCAN's at metals) were off on average by 0.32 eV (28.4%) in 55 shifts of atoms at interfaces or defects (with the right sign in 50 of the 51 of 0.3 eV or more), 0.33 eV (12.1%) in 16 shifts between layers (with the right sign in 16 of the 16 of 0.3 eV or more) and 0.42 eV (42% of a typical shift of 1 eV) in 38 lines counted from another element's or from a metal's Fermi level. Our marks are 25% with nine right signs in ten for each of the first two groups, and 0.5 eV for the third. By those, the first misses. Without GeO₂'s values, whose miss led us to change Ge's PAW file, the first group was 0.29 eV (26.6%) off, and the first misses. 49 more measured values have no calculated one. A measured peak's assignment to a bonding is itself often inferred, and some were measured on another shell, as Ga's and Ge's 3d. Of the shifts in the first two groups, Si's 36 were 0.20 eV (10.8%) off. As a test of the frozen core, HSE06's shifts between gas molecules were set against all-electron ΔSCF in PySCF: Si 2p was, on average over 5 shifts, 0.26 eV (12%) too large. Each value is one atom's, in one small model, and atoms of one bonding differ by a few tenths of an eV in a glass. The core is frozen but for the hole."], "members": [{"member": "Si129 in a stack of nitrided SiO₂ on 4H-SiC(11-20), 2.2 Å into the 4H-SiC from interface 1", "HSE06": 0.41, "r²SCAN": 0.42, "PBEsol": 0.37}, {"member": "Si170 in a stack of nitrided SiO₂ on the polar faces of 4H-SiC, 0.7 Å into the 4H-SiC from interface 1", "HSE06": 0.36, "r²SCAN": 0.36, "PBEsol": 0.33}, {"member": "Si26 in a stack of nitrided SiO₂ on the polar faces of 4H-SiC, 1.3 Å into the 4H-SiC from interface 2", "HSE06": 0.71, "r²SCAN": 0.66, "PBEsol": 0.64}], "agreement": {"margin": 0.1, "all methods": {"on_each_member's_sign": {"agree": 3, "disagree": 0}, "on_each_pair's_order": {"agree": 2, "disagree": 0, "too_close_to_tell": 1}}, "r²SCAN against HSE06": {"on_each_member's_sign": {"agree": 3, "disagree": 0}, "on_each_pair's_order": {"agree": 2, "disagree": 0, "too_close_to_tell": 1}, "mean_difference": -0.0133, "mean_absolute_difference_as_percent_of_the_mean_size": 4.1, "mean_absolute_difference_in_changes_between_members_as_percent_of_their_mean_size": 17.1}, "PBEsol against HSE06": {"on_each_member's_sign": {"agree": 3, "disagree": 0}, "on_each_pair's_order": {"agree": 2, "disagree": 0, "too_close_to_tell": 1}, "mean_difference": -0.0467, "mean_absolute_difference_as_percent_of_the_mean_size": 9.5, "mean_absolute_difference_in_changes_between_members_as_percent_of_their_mean_size": 11.4}}}]}